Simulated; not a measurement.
{"what": "the F 1s, Si 2p and O 1s XPS lines at a defect", "defect": "a dangling bond on Si, backed by three C", "passivant": "F", "place": "0.7 Å into the 4H-SiC from interface 1, the Si face, (0001), of 4H-SiC under nitrided SiO₂", "stack": "nitrided SiO₂ on the polar faces of 4H-SiC", "series": ["XPS lines: F on the dangling bonds in a stack of nitrided SiO₂ on the polar faces of 4H-SiC"], "model": "The clean cell has 283 atoms and is 11.1 × 11.1 Å in the plane. It repeats 15 Å of 4H-SiC and 12 Å of amorphous SiO₂, with no vacuum. In the plane the 4H-SiC has r²SCAN's lattice constant (a = 3.078 Å). The film is one small, fully bonded network of about 2.3 g/cm³, which stands in for the glass. It has five N atoms near interface 1, but its band edges and permittivity are taken as the pure oxide's. Interface 1 has six Si–O and five Si–N bonds to the film, with one C adatom on three Si. Interface 2 has three C–Si and three C–O bonds to the film, with eight threefold N atoms in place of C. The cell is one of 48 networks that were annealed by switching bonds under a model of springs, with three H atoms on chosen sorts of site. The learned potential PET-MAD relaxed the lowest, and r²SCAN chose among eight for a low energy, a clean gap, a small field in the channel and a usual density. The cell was aged until 47 anneals and pushes with PET-MAD proposed nothing that r²SCAN put 0.01 eV lower. r²SCAN then relaxed its atoms and its period. A real interface has many local structures, and this is only one.", "method": "XPS binding energies by ΔSCF in VASP 6.6.1, with plane waves to 420 eV and PAW potentials, in the screened hybrid HSE06, the meta-GGA r²SCAN and the GGA PBEsol, each self-consistent. A binding energy is the total energy with one core electron taken from one atom, less the ground state's, with the atoms held. The valence electrons relax about the hole. The hole is spherical and has no spin, and the other core electrons are frozen, so there are no multiplets, spin–orbit splittings, satellites or widths. The structures were relaxed beforehand in our DFT code's HSE06. The runs have the one k-point (¼, ¼, ¼). The electron leaves the cell, and the hole's periodic images are removed by this study's own solution of Komsa and Pasquarello's model, with the layers' calculated optical permittivities. That leaves a lone hole at its nearest interface, with the thick layer on each side going on for ever, and with any layer of under 8.5 Å between them as it is. No layer has free carriers. The defect has the lowest form that a search found near its site, from starts that were built by rule or proposed by learned potentials. It's named as it was built, and its bonds show what it became. Only a few of the added and near atoms have a hole. Most near ones were picked for a bond to an added atom or for the largest change of their potential in our DFT code, so they aren't typical. Each charge has the spin that a search for lower electronic states found in our DFT code, and keeps it with the hole. Of the charges that stayed at the defect, those given are up to three that HSE06 has lowest as the Fermi level crosses the gap of 4H-SiC, with the one at its top, and the neutral one of a bare O vacancy. None under −4 was tried, and those over +4 only for some impurities and added protons. The defect's own images are removed by that model too, with static permittivities, and its cell is lined up with the clean stack at the far atoms. The PAW files are C, F, H, N, O and Si_GW. VASP's warning from BRMIX comes once, as a charged cell's run starts from neutral atoms' densities, and is harmless there. Where mixing didn't settle, a run went on by direct minimisation, and any error from FEXCP is that first try's.", "known_errors": "Against measurements, this study's HSE06 values (r²SCAN's at metals) were off on average by 0.32 eV (28.4%) in 55 shifts of atoms at interfaces or defects (with the right sign in 50 of the 51 of 0.3 eV or more), 0.33 eV (12.1%) in 16 shifts between layers (with the right sign in 16 of the 16 of 0.3 eV or more) and 0.42 eV (42% of a typical shift of 1 eV) in 38 lines counted from another element's or from a metal's Fermi level. Our marks are 25% with nine right signs in ten for each of the first two groups, and 0.5 eV for the third. By those, the first misses. Without GeO₂'s values, whose miss led us to change Ge's PAW file, the first group was 0.29 eV (26.6%) off, and the first misses. 49 more measured values have no calculated one. A measured peak's assignment to a bonding is itself often inferred, and some were measured on another shell, as Ga's and Ge's 3d. Of the shifts in the first two groups, Si's 36 were 0.20 eV (10.8%) off; O's 12 were 0.50 eV (32.1%) off. As a test of the frozen core, HSE06's shifts between gas molecules were set against all-electron ΔSCF in PySCF: F 1s was, on average over 9 shifts, 0.05 eV (3%) off, mostly too large; Si 2p was, on average over 5 shifts, 0.26 eV (12%) too large; O 1s was, on average over 15 shifts, 0.02 eV (1%) off. In r²SCAN, a cell of twice the area moved six shifts in three clean stacks by up to 0.04 eV (4% of a shift of 1 eV), and a 4 × 4 mesh of k-points by up to 0.01. A shift between two layers includes this model's interface dipole. Its error can only be judged from the band offsets, which have the functional's own error too. Over this study's defects the size checks average 0.02, 0.03 and 0.07 eV at charges 0, ±1 and ±2 (about 9, 3 and 6% of the initial-state changes), though far-reaching forms have none. At ±3 and ±4, where few have one, the correction for the defect's images averages 0.4 eV (25%). No higher charge has one, so those are the least sure. ", "conventions": "A shift is positive where the binding energy is higher, and counts from a layer's mean line in the clean stack: Si 2p from that of the 4H-SiC and O 1s from that of the amorphous SiO₂. A mean line is that of the layer's regular inner atoms, with their mean initial state and the mean screening of up to three of them. A shift's initial-state part is that of the core's Kohn–Sham level in the ground state, and its final-state part is the rest, which comes from how the hole is screened. Each binding energy is calculated as a difference from the same line in a gas, and put on an absolute scale by the measured F 1s at 694.23 eV in HF (as given in Huang, J. Chem. Theory Comput., 20, 7990, 2024), Si 2p at 107.3 eV in SiH₄ (as given in Ozaki, arXiv:1607.05544, 2016) and O 1s at 539.9 eV in H₂O (as given in Huang, J. Chem. Theory Comput., 20, 7990, 2024). A shift uses no measured value. The valence edge of 4H-SiC is its bulk's, at the layer's middle in the clean stack, in each functional's own bands, and a crystal's includes spin–orbit coupling. Its distance from this cell's last filled level is our DFT code's, with r²SCAN's for PBEsol. A measurement from the Fermi level is higher by that level's height over the edge. An IAO charge is an atom's charge in our DFT code's intrinsic atomic orbitals, in HSE06, without the hole. Atoms keep their numbers in the clean stack. A depth counts from the plane that divides two layers, which an interface's own atoms can lie on either side of. Interface 1 is the Si face, (0001), of 4H-SiC under nitrided SiO₂. Interface 2 is the C face, (000-1), of 4H-SiC under nitrided SiO₂. Added atoms follow the last. A change is an atom's binding energy with the defect, less its own in the clean stack. Places in Å count from the defect's centre, with z across the layers.", "mean_lines_of_the_clean_stack": [{"line": "Si 2p", "layer": "4H-SiC", "inner_atoms": 60, "of_which_a_hole_counts_in_the_mean": 1, "shift_eV": "the zero", "Si 2p binding energy from the valence edge of 4H-SiC, eV": {"HSE06": 99.23, "r²SCAN": 99.57, "PBEsol": 99.78}, "standard_deviation_of_their_initial_state_shifts_in_PBEsol_eV": 0.13, "slope_of_the_layer's_initial_state_shifts_along_z_in_PBEsol_eV_per_nm": -0.12, "part of the line that is screening by the other layers, in the continuum model, eV": 0.04}, {"line": "Si 2p", "layer": "amorphous SiO₂", "inner_atoms": 17, "of_which_a_hole_counts_in_the_mean": 3, "shift_eV": {"HSE06": 2.66, "r²SCAN": 2.72, "PBEsol": 2.51}, "Si 2p binding energy from the valence edge of 4H-SiC, eV": {"HSE06": 101.89, "r²SCAN": 102.29, "PBEsol": 102.29}, "standard_deviation_of_their_initial_state_shifts_in_PBEsol_eV": 0.18, "slope_of_the_layer's_initial_state_shifts_along_z_in_PBEsol_eV_per_nm": -0.11, "part of the line that is screening by the other layers, in the continuum model, eV": -0.16}, {"line": "O 1s", "layer": "amorphous SiO₂", "inner_atoms": 40, "of_which_a_hole_counts_in_the_mean": 3, "shift_eV": "the zero", "O 1s binding energy from the valence edge of 4H-SiC, eV": {"HSE06": 530.86, "r²SCAN": 531.33, "PBEsol": 531.56}, "standard_deviation_of_their_initial_state_shifts_in_PBEsol_eV": 0.13, "slope_of_the_layer's_initial_state_shifts_along_z_in_PBEsol_eV_per_nm": -0.11, "part of the line that is screening by the other layers, in the continuum model, eV": -0.16}], "the_same_atoms_in_the_clean_stack": [{"atom": "Si177", "place": "0.7 Å into the 4H-SiC from interface 1", "bonds_angstrom": {"H183": 1.48, "C163": 1.894, "C161": 1.897, "C164": 1.9}, "iao_charge": 0.9, "Si 2p shift, eV": {"HSE06": -0.02, "r²SCAN": -0.01, "PBEsol": -0.04}, "parts_of_PBEsol's_shift_eV": {"initial_state": -0.26, "final_state": 0.22}}, {"atom": "O226", "place": "3.1 Å into the amorphous SiO₂ from interface 1", "bonds_angstrom": {"Si210": 1.59, "Si193": 1.608}, "bond_angles_degrees": [137], "iao_charge": -0.92, "O 1s shift, eV": {"HSE06": -0.27, "r²SCAN": -0.26, "PBEsol": -0.27}, "parts_of_PBEsol's_shift_eV": {"initial_state": -0.13, "final_state": -0.14}}], "with_the_defect": [{"charge": "0", "net_spin_moment_mu_B": 0, "Fermi levels at which our DFT code's HSE06 has it lowest of the charges that stayed at the defect, in eV over the valence edge of 4H-SiC where that layer comes nearest, in a gap of 3.13 eV": [0.0, 3.13], "place": "at interface 1", "new_bonds_angstrom": {"Si177–F284": 1.6}, "atoms_with_a_hole": [{"atom": "F284", "which": "added", "place": "0.8 Å into the amorphous SiO₂ from interface 1", "bonds_angstrom": {"Si177": 1.597}, "iao_charge": -0.53, "F 1s binding energy from the valence edge of 4H-SiC, eV": {"HSE06": 684.09, "r²SCAN": 684.64, "PBEsol": 684.74}}, {"atom": "Si177", "which": "bonded to the added F", "place": "0.8 Å into the 4H-SiC from interface 1", "bonds_angstrom": {"F284": 1.597, "C161": 1.877, "C163": 1.878, "C164": 1.882}, "iao_charge": 1.35, "Si 2p shift, eV": {"HSE06": 0.87, "r²SCAN": 0.88, "PBEsol": 0.78}, "parts_of_PBEsol's_shift_eV": {"initial_state": 0.41, "final_state": 0.37}, "change_eV": {"HSE06": 0.9, "r²SCAN": 0.89, "PBEsol": 0.82}, "parts_of_PBEsol's_change_eV": {"initial_state": 0.66, "final_state": 0.16}}, {"atom": "O226", "which": "3.7 Å from the defect's centre", "place": "3.1 Å into the amorphous SiO₂ from interface 1", "bonds_angstrom": {"Si210": 1.588, "Si193": 1.607}, "bond_angles_degrees": [137], "iao_charge": -0.92, "O 1s shift, eV": {"HSE06": -0.33, "r²SCAN": -0.31, "PBEsol": -0.32}, "parts_of_PBEsol's_shift_eV": {"initial_state": -0.2, "final_state": -0.12}, "change_eV": {"HSE06": -0.06, "r²SCAN": -0.05, "PBEsol": -0.05}, "parts_of_PBEsol's_change_eV": {"initial_state": -0.07, "final_state": 0.02}}], "near_atoms_angstrom": {"F284": [-0.02, -0.01, 0.8], "Si177": [0.02, 0.01, -0.8], "C161": [-1.7, -0.54, -1.32], "C164": [0.43, 1.75, -1.38], "C163": [1.32, -1.19, -1.42], "N186": [2.85, -0.48, 0.94], "Si179": [3.01, -0.67, -0.77], "Si174": [-2.99, 0.73, -0.8], "Si176": [0.99, -2.93, -0.8], "O232": [1.31, -2.81, 0.8], "Si173": [-2.12, -2.3, -0.67], "Si169": [-0.85, 3.0, -0.78], "Si180": [2.13, 2.3, -0.78], "O251": [1.88, 2.49, 0.85], "Si210": [2.33, -1.94, 1.7], "Si146": [-1.69, -0.51, -3.24], "O226": [1.57, -1.5, 3.03], "Si149": [0.45, 1.74, -3.28], "Si148": [1.32, -1.21, -3.29]}, "PBEsol's initial-state changes of the near atoms' lines, with no hole, eV": {"Si177 2p": 0.66, "C161 1s": 0.01, "C164 1s": 0.03, "C163 1s": 0.04, "N186 1s": -0.07, "Si179 2p": 0.02, "Si174 2p": 0.02, "Si176 2p": 0.02, "O232 1s": -0.04, "Si173 2p": 0.02, "Si169 2p": 0.02, "Si180 2p": 0.03, "O251 1s": -0.02, "Si210 2p": -0.04, "Si146 2p": 0.04, "O226 1s": -0.07, "Si149 2p": 0.05, "Si148 2p": 0.06}}], "agreement_of_the_functionals_on_the_changes": {"margin": 0.1, "all methods": {"on_each_atom's_sign": {"agree": 1, "disagree": 0, "too_close_to_tell": 1}, "on_each_pair's_order": {"agree": 1, "disagree": 0}}, "r²SCAN against HSE06": {"on_each_atom's_sign": {"agree": 1, "disagree": 0, "too_close_to_tell": 1}, "on_each_pair's_order": {"agree": 1, "disagree": 0}, "mean_difference": 0.0, "mean_absolute_difference_as_percent_of_the_mean_size": 2.1, "mean_absolute_difference_in_changes_between_atoms_as_percent_of_their_mean_size": 2.1}, "PBEsol against HSE06": {"on_each_atom's_sign": {"agree": 1, "disagree": 0, "too_close_to_tell": 1}, "on_each_pair's_order": {"agree": 1, "disagree": 0}, "mean_difference": -0.035, "mean_absolute_difference_as_percent_of_the_mean_size": 9.4, "mean_absolute_difference_in_changes_between_atoms_as_percent_of_their_mean_size": 9.4}}, "median minutes for one hole on 32 CPUs, with each functional starting from the last one's orbitals": {"PBEsol": 2.9, "r²SCAN": 3.7, "HSE06": 19.5}, "run_times": ["single points of the ground state in VASP, in PBEsol, then r²SCAN, then HSE06, 2 runs (283 atoms): 2,099 to 2,586 s each on 32 vCPUs (AMD EPYC).", "single points with a core hole in VASP, in PBEsol, then r²SCAN, then HSE06, 12 runs (283 atoms): 1,193 to 2,002 s each on 32 vCPUs (AMD EPYC, Intel Xeon)."]}